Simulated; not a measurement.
{"material": "amorphous Zn₅₄Ge₃₀W₁₆ oxide", "nominal_atomic_percent": {"Ge": 11.45, "O": 61.83, "W": 6.11, "Zn": 20.61}, "how_its_cells_were_made": "The learned potential PET-MAD-S 1.6 cooled 6 melts of about 99 atoms (starting temperature 3000 to 3600 K) at 66 to 79 K/ps, with its pressure corrected to DFT's, to 45% of their starting temperature, and then to 300 K in a few ps. VASP, in r²SCAN+rVV10 without spin, then relaxed each glass's atoms and volume at 0 K. Springs kept the hot anions from pairing. So fast a quench leaves more disorder than a real glass has, and the composition may really crystallise or unmix.", "cell": "Number 4 of 6. One cell's values scatter about the glass's.", "atoms_in_the_cell": {"Ge": 11, "O": 60, "W": 6, "Zn": 20}, "structure": {"method": "A learned potential's quench, last relaxed in r²SCAN+rVV10 by our DFT code.", "cubic_cell_side_angstrom": 10.74, "positions_angstrom": {"Ge": [[8.32, 9.73, 4.43], [9.92, 1.8, 8.05], [10.47, 4.87, 7.28], [4.55, 10.6, 7.68], [6.07, 8.86, 9.87], [1.96, 7.75, 1.79], [9.87, 1.2, 0.39], [6.49, 6.99, 1.62], [10.61, 2.54, 2.95], [6.84, 4.4, 10.48], [6.9, 6.71, 4.81]], "O": [[6.8, 10.22, 10.64], [1.95, 9.92, 8.58], [10.62, 3.41, 8.25], [2.26, 10.56, 5.09], [6.44, 2.09, 5.07], [9.83, 8.9, 4.13], [1.2, 8.42, 6.42], [2.81, 6.29, 2.19], [7.67, 10.61, 3.09], [6.24, 5.32, 9.14], [8.94, 2.85, 3.41], [3.32, 6.88, 8.1], [7.13, 8.25, 8.65], [8.22, 1.6, 0.8], [6.16, 6.6, 6.44], [0.29, 5.46, 5.73], [9.38, 5.33, 2.11], [9.18, 6.72, 10.36], [8.23, 0.04, 5.82], [3.62, 4.32, 4.18], [9.43, 8.56, 7.0], [2.86, 1.2, 2.71], [2.35, 7.26, 10.61], [6.27, 0.22, 7.39], [10.62, 1.1, 9.57], [8.64, 4.07, 10.41], [4.46, 9.49, 3.71], [8.69, 6.47, 4.44], [0.0, 0.45, 7.07], [0.72, 5.92, 8.39], [9.93, 10.32, 1.1], [3.44, 3.5, 1.15], [4.18, 9.41, 6.49], [7.13, 8.54, 5.08], [5.93, 2.91, 10.26], [5.64, 2.05, 2.36], [0.87, 3.94, 3.22], [3.52, 7.2, 5.13], [9.05, 2.43, 6.39], [6.66, 3.11, 7.48], [3.99, 0.81, 0.18], [8.9, 5.63, 7.53], [5.83, 6.91, 3.27], [6.65, 5.27, 1.26], [0.19, 0.97, 3.65], [3.19, 4.54, 9.47], [4.31, 4.17, 6.87], [8.27, 1.26, 8.45], [7.93, 7.95, 1.78], [10.55, 8.61, 9.17], [0.22, 7.38, 1.53], [1.45, 2.86, 6.03], [5.48, 7.75, 0.39], [0.84, 4.98, 0.15], [1.9, 8.58, 3.43], [1.94, 9.45, 1.06], [6.77, 4.84, 4.68], [4.58, 9.52, 9.14], [0.11, 2.39, 1.22], [3.84, 1.39, 7.99]], "W": [[7.37, 1.71, 6.57], [2.32, 6.05, 9.28], [9.82, 5.29, 0.41], [3.27, 9.05, 4.85], [0.49, 9.44, 7.67], [4.04, 1.89, 1.59]], "Zn": [[1.81, 4.37, 4.88], [9.52, 7.44, 2.83], [4.07, 6.06, 3.6], [7.42, 9.2, 6.97], [7.46, 1.76, 2.78], [8.54, 4.59, 3.94], [7.05, 5.1, 7.35], [4.27, 6.14, 6.6], [3.03, 2.69, 6.92], [0.08, 8.89, 0.24], [1.49, 10.49, 2.84], [8.0, 9.89, 1.36], [0.94, 1.16, 5.42], [8.92, 7.38, 8.53], [10.19, 7.39, 5.57], [2.01, 4.55, 1.77], [5.22, 3.7, 5.03], [2.96, 10.04, 10.26], [7.03, 1.31, 10.0], [4.9, 3.69, 8.69]]}}, "density": {"method": "The volume that VASP's r²SCAN+rVV10 gave after the learned potential's quench.", "known_error": "It was 4% from the measured density (root mean square) in 45 oxide glasses and dense films.", "g_per_cm3": 5.59}, "thermal_conductivity": {"method": "Calculated by the harmonic theory of Allen and Feldman, in r²SCAN+rVV10 without spin, by our plane-wave PAW DFT code. That relaxed the cell's atoms again at its volume, to 0.003 eV/Å, and found its force constants by perturbation theory, at 500 eV and Γ. They were interpolated to 4×4×4 wavevectors, with the long-ranged forces of the Born charges. A mode's diffusivity sums its couplings to the others by the heat flux, and we gave that sum's delta function a Gaussian's standard deviation of 1 meV, which is four spacings of the lower half of the modes. The modes have Bose–Einstein statistics, and the structure is frozen at every temperature. Anharmonicity, the long free paths of sound waves, any electrons' heat and a film's interfaces are left out.", "known_error": "It usually reads low, and it failed its check on films. For about 55 bulk oxide glasses at room temperature, it gave a median 0.8 of the measured value, and 0.65 to 1.1 for eight in ten. About a quarter of those were measured as diffusivities, which we multiplied by our own heat capacities. For 19 oxide and nitride films the median was 0.8 too, but that range was 0.5 to 1.6, and it predicted the changes between one laboratory's films no better than assuming none. In–Zn and In–Ga–Zn oxides read 0.45 to 0.75, and no oxide of Hf or Zr could be checked. Other temperatures are nearly unchecked, and the cold values can be much lower still, as Si₃N₄'s was at 100 K.", "at_300_k_w_per_m_k": 0.641, "along_x_y_and_z_at_300_k_w_per_m_k": [0.591, 0.679, 0.652], "by_temperature_w_per_m_k": {"100 K": 0.394, "150 K": 0.499, "200 K": 0.565, "250 K": 0.609, "300 K": 0.641, "400 K": 0.681, "500 K": 0.704, "600 K": 0.719}}, "dielectric_response": {"method": "Perturbation theory in r²SCAN+rVV10 by our DFT code, on a shifted 2×2×2 mesh, with the ions' part from the harmonic modes at Γ. One soft mode can dominate that part in a cell.", "known_error": "These weren't themselves checked against measurements. In 356 oxide cells both constants were a median 2% above those of a method in VASP, whose static constant erred by about 25% against measured oxides. That one was 1.6 to 1.8 times too high for five of nine films with much La or Zr, and only 0.4 to 0.6 of the four highest measured constants, those of Nb₂O₅, SrTa₂O₆, LaLuO₃ and a bismuth borate.", "electronic_dielectric_constant": 3.67, "static_dielectric_constant": 12.2, "mean_born_charges_e": {"Ge": 3.51, "O": -1.89, "W": 5.03, "Zn": 2.23}}, "run_times": ["r²SCAN+rVV10 relaxation, perturbation theory with a field and Allen–Feldman sums in our DFT code (97 atoms): 596 s on 16 vCPUs (AMD EPYC)."]}